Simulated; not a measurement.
{"formula": "Mg3CdO4", "space_group": "Cmmm", "property": "refractive index and optical absorption", "method": {"name": "r²SCAN by independent particles, moved to HSE06's gap, without excitons, local fields, phonons or spin–orbit coupling", "program": "dft", "known_error": "In our tests on 54 crystals with direct gaps over 1.2 eV, it missed the refractive index measured below the gap by 3% on average, while Abbe numbers were about a quarter too high, and absorption near the edge was often only half the measured."}, "notes": ["The onsets share the error of HSE06's gap. In our tests on 31 oxides and halides of Zn, Cd, Ga, In, Ge, Sn or Sb, HSE06's gap was nearly always narrower than the measured one, by 0.55 eV on average.", "The remaining notes are on the crystal's structure and ground state.", "The gap in r²SCAN is typically 20 to 30% too narrow, by our tests."], "structure": {"cell": {"a": 6.186, "b": 8.719, "c": 3.07}, "sites": [["Mg", "2a", 0, 0, 0], ["Mg", "4f", 0.25, 0.25, 0.5], ["Cd", "2b", 0.5, 0, 0], ["O", "4h", 0.2282, 0, 0.5], ["O", "4i", 0, 0.2402, 0]], "relaxed_in": "r²SCAN", "starting_structure": "a calculated one from the Alexandria database"}, "values": {"refractive_index_at_long_wavelengths": 1.83, "electronic_permittivity": 3.34, "refractive_index_at_589_nm": 1.86, "refractive_index_at_589_nm_by_polarisation": {"along a": 1.87, "along b": 1.86, "along c": 1.84}, "birefringence_at_long_wavelengths": 0.023, "birefringence_at_589_nm": 0.027, "abbe_number": 40, "onset_of_direct_absorption_at_1_per_μm_eV": 4.61, "onset_above_band_gap_eV": 0.62, "onset_of_direct_absorption_at_10_per_μm_eV": 5.14, "direct_absorption_at_589_nm_per_μm": 0, "efficiency_of_an_ideal_solar_cell_0.5_μm_thick_by_direct_absorption_percent": 0.0}, "ground_state": {"method": "r²SCAN", "program": "dft", "energy_above_hull_meV_per_atom": 77, "magnetic_order": "none"}, "notes_on_the_results": {"notes": ["Every transition is moved up by 0.91 eV, which makes the least direct gap 4.24 eV, as in HSE06. The band gap in HSE06 is 4.00 eV, and without phonons nothing is absorbed between the two.", "The transition across r²SCAN's least direct gap, at Γ, is forbidden or nearly so: its Kane energy 2|p|²/m is under 0.01 eV. The first transition at that point whose mean Kane energy is 1 eV or more lies 0.51 eV higher.", "Direct absorption that is under 1 per μm, but can still matter in a thick piece, begins at the least direct gap of 4.24 eV.", "Some polarisation reaches 1 per μm at 4.55 eV, and at 4.71 eV all of them do, a spread of 0.16 eV. By axis, it is first reached at 4.55 eV along a, 4.61 eV along b and 4.71 eV along c.", "Up to 11 eV, the mean ε₂, smoothed, has a peak of 2.9 at 9.5 eV."]}, "run_times": {"this_property": ["HSE06 single point with band energies (8 atoms, 54 k-points, bands at 5 k-points): 10 s on 16 vCPUs (AMD EPYC).", "r²SCAN single point with independent-particle optics, 2 runs (8 atoms, 224 k-points): 7 s (1 k-point for the optics, 13 empty bands) and 2.3 min (21 empty bands) on 4 vCPUs (AMD EPYC).", "Together these used 12 vCPU-minutes."]}}